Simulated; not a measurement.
{"formula": "Na6ZnCl8", "space_group": "Fm-3m", "property": "band gap", "method": {"name": "HSE06, without phonons or spin–orbit coupling, but for the values that name the coupling", "program": "dft"}, "structure": {"cell": {"a": 11.129}, "sites": [["Na", "24d", 0, 0.25, 0.25], ["Zn", "4a", 0, 0, 0], ["Cl", "8c", 0.25, 0.25, 0.25], ["Cl", "24e", 0.2244, 0, 0]], "relaxed_in": "r²SCAN", "starting_structure": "a calculated one, made by putting other elements into a structure from the Materials Project or the Crystallography Open Database and relaxing it with the learned potential PET-OMat"}, "values": {"band_gap_eV": 5.89, "gap_type": "direct", "valence_top_at": "Γ", "conduction_bottom_at": "Γ", "least_direct_gap_eV": 5.89, "band_gap_with_spin_orbit_eV": 5.89}, "ground_state": {"method": "r²SCAN", "program": "dft", "energy_above_hull_meV_per_atom": 16, "band_gap_eV": 5.06, "magnetic_order": "none"}, "notes_on_the_results": {"notes": ["The valence bands are as high at X, to within 0.01 eV.", "Spin–orbit coupling doesn't change the gap in r²SCAN on this structure, and so is taken not to change HSE06's."], "on_the_method": {"known_error": "In our tests on ten ionic halides to which it gave 4 to 6 eV, HSE06 was 1.1 to 2.6 eV narrower than the measured band gap."}}, "run_times": {"this_property": ["HSE06 single point with band energies (15 atoms, 16 k-points, bands at 2 k-points): 21 s on 16 vCPUs (Intel Xeon).", "r²SCAN+SOC single point with band energies (15 atoms, 3×3×3 k-mesh, with a search for the band edges over many further k-points): 8 s on 16 vCPUs (Intel Xeon).", "Together these used 7.7 vCPU-minutes.", "Of these, the runs added for a study of the band edges with spin–orbit coupling (methods run: r²SCAN+SOC) used 2.1 vCPU-minutes.", "A calculation may also rest on runs that weren't added for it."]}}